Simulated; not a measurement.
{"formula": "Sm3ReO7", "space_group": "Amm2", "property": "orbital make-up of the electronic states", "method": {"name": "r²SCAN, with Löwdin's projections of the states", "program": "our DFT code", "known_error": "In our tests on 61 crystals, our DFT code and VASP agreed within 0.05 eV on a centre and 1 point on a share nine times in ten, but another choice of orbitals often changes a share by 10 to 60% of itself, and typically moves a centre by 0.1 eV, or by 0.3 for an early metal's d and 0.7 for a metal's p."}, "notes": ["Our DFT code projects the states on free atoms' orbitals, made orthogonal by Löwdin's method, and our own script averages over energy, so counts and shares are approximate.", "A shell's centre is the mean energy of the middle 80% of its filled states, over all its element's atoms, and its marks are the means around their 10% and 90% points. Its count includes its share of the bonds, so a formally empty shell has one too.", "What a shell has below the lowest energy that is counted, as in the 2s bands of N, O and F, is left out, so its count can be short.", "Energies are from the valence-band top, and states are counted down to −12 eV. A shell may have gaps between its marks, so its centre is a mean and needn't be a level. Weight in a distant band can pull a mark far out, and the centre too.", "The shares of the highest filled and the lowest empty state are means over any states that are degenerate with them. Those within 0.3 eV can differ, since a flatter band nearby can outweigh that state.", "The rest of the states lies in shells that aren't named, such as most elements' outer s, or in no orbital, as between the atoms. Most metals' empty p shells aren't projected on, so their neighbours' counts and shares take in part of that weight.", "The d shell of Sm is wide enough to take in part of the neighbours' states, so its weight in the filled states can be too high.", "These states are calculated without spin–orbit coupling, which would split Re 5d.", "The remaining notes are on the crystal's structure and ground state.", "Sm is calculated as trivalent, with its 4f electrons held in the core, so their moment and levels are left out. Its PAW file is pslibrary's, regenerated with an added f projector that was set by agreement with VASP.", "Sm's empty 4f level may really lie below the conduction band, and narrow the gap.", "r²SCAN can choose the wrong magnetic order, or give one to a crystal that really has none."], "caution": "The crystal's structure or ground state is in some doubt; see the notes after the results.", "values": {"filled_shells": {"Sm 5d": {"electrons_per_atom": 1.2, "centre_eV": -4.45, "lower_mark_eV": -6.5, "upper_mark_eV": -3.0}, "Re 5d": {"electrons_per_atom": 4.3, "centre_eV": -4.8, "lower_mark_eV": -7.2, "upper_mark_eV": -0.2}, "O 2p": {"electrons_per_atom": 4.9, "centre_eV": -4.14, "lower_mark_eV": -6.6, "upper_mark_eV": -2.7}}, "shares_within_0.3_eV_of_the_valence_band_top_percent": {"Re 5d": 58, "O 2p": 35, "Sm 5d": 4, "the rest": 3}, "shares_within_0.3_eV_of_the_conduction_band_bottom_percent": {"Re 5d": 59, "O 2p": 30, "Sm 5d": 7, "the rest": 3}, "shares_of_the_highest_filled_state_percent": {"Re 5d": 56, "O 2p": 39, "Sm 5d": 2, "the rest": 3}, "shares_of_the_lowest_empty_state_percent": {"Re 5d": 59, "O 2p": 27, "Sm 5d": 8, "the rest": 5}}, "structure": {"cell": {"a": 7.507, "b": 10.676, "c": 7.527}, "sites": [["Sm", "4c", 0.2469, 0, 0], ["Sm", "4d", 0, 0.2209, 0.3373], ["Sm", "4e", 0.5, 0.2257, 0.7416], ["Re", "4c", 0.2523, 0, 0.541], ["O", "2a", 0, 0, 0.4603], ["O", "2b", 0.5, 0, 0.6361], ["O", "4d", 0, 0.1341, 0.0625], ["O", "4e", 0.5, 0.1314, 0.0186], ["O", "8f", 0.2126, 0.1245, 0.7367], ["O", "8f", 0.2918, 0.1324, 0.377]], "relaxed_in": "r²SCAN", "starting_structure": "a calculated one from the Materials Project"}, "ground_state": {"method": "r²SCAN", "program": "our DFT code", "energy_above_hull_meV_per_atom": 29, "magnetic_order_without_4f_moments": "antiferromagnetic"}, "notes_on_the_results": {"notes": ["The remaining notes are on the crystal's structure and ground state.", "The crystal's relaxation began in space group Cmcm with 22 atoms in the primitive cell, and didn't keep that symmetry.", "Without a U, the gap in r²SCAN of a compound with moments on an open d shell can be several times too narrow.", "The ground state leaves out spin–orbit coupling, which is strong on Re, and can change or remove the moments, and with them the order and any gap."]}, "run_times": {"this_property": ["Our DFT code, r²SCAN single point with density of states (44 atoms, 75 k-points, 324-point k-mesh for the density of states, spin-polarised): 16 min on 16 vCPUs (AMD EPYC)."]}}